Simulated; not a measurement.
{"conductor": "AuAl2 (fluorite)", "grain_boundary": "asymmetric 43.2° boundary (5 -8 4)/(-10 -2 1) (Σ35)", "series": ["Asymmetric high-angle grain boundaries in AuAl2 (fluorite)", "The asymmetric 43.2° boundary (5 -8 4)/(-10 -2 1) (Σ35) in cubic conductors"], "method_of_the_energies": "Plane-wave PAW DFT in our DFT code, at 0 K, without vibrations or spin–orbit coupling. The periodic cell has 312 atoms, and two boundaries about 15 Å apart, which an inversion makes alike. r²SCAN relaxed its atoms (to 0.015 eV/Å, on a coarser mesh, and without the program's test for saddles) and its third vector. The energies are single points on a mesh of 12 k-points in the whole zone, in a single layer along the normal, with a Gaussian smearing of 0.15 eV extrapolated to none, and with the search for lower electronic states on. Those in PBEsol and RPBE are on r²SCAN's structures, scaled evenly to each method's own bulk volume. The plane waves fade out smoothly around 450 eV in r²SCAN, 450 eV in PBEsol and 450 eV in RPBE. The boundary's energy is the excess over the perfect crystal, on the same k-points in the plane, so that much of their error cancels.", "method_of_the_resistance": "Landauer transmission at zero bias between two semi-infinite perfect crystals, from plane-wave PAW DFT in our DFT code, in r²SCAN, PBEsol, LAK (the meta-GGA of Lebeda, Aschebrock and Kümmel) and PBEsol+SOC (with spin–orbit coupling), all on one structure. The junction's potential comes from a slab of 463 atoms, with about 15 Å or more of each crystal, k-points that span 38 Å or more, a Gaussian smearing of 0.1 eV and no search for lower electronic states. Each crystal's potential comes from a bulk run of its own. The plane waves fade out smoothly around 420 eV in r²SCAN, 330 eV in PBEsol, 570 eV in LAK and 330 eV in PBEsol+SOC. The conductance per area, G, is averaged over the electrons' energies at 300 K, with the atoms at rest, and is summed over 34 inequivalent k-points in r²SCAN, on a fixed mesh of 8×8. With G₁ and G₂ the perfect crystals' ballistic conductances, the specific resistance is 1/G − (1/G₁ + 1/G₂)/2, a formula that takes the arriving electrons' directions to be randomised. 1 fΩ m² is 10⁻¹⁵ Ω m². The junction is one boundary of the periodic cell, cut midway to the next on each side, and not relaxed again. The program's second, refined self-consistent run was left out.", "structure_found_by": "Learned potentials only proposed the structures. 4 independent searches, and one more from their best, made 11,746 trials on the learned NEP89 and PET-MAD-XS, many with annealing, that varied the grains' slide and the boundary's number of atoms, and exchanged unlike atoms, at the crystal's own composition. The learned PET-MAD ranked the best, and another learned potential annealed the lowest again. r²SCAN relaxed 22 candidates, and this is the lowest that ended soundly, as the relaxation's mesh ranked them. No larger repeat was tried, and the search kept the boundary to a layer about 10 Å thick.", "tests": "These tests began from our usual meshes, which have a single layer of k-points along the normal. We tested one randomly drawn high-angle boundary in each of nine conductors, in r²SCAN. Grains about 1.7 times as thick changed the energy by at most 3%. Outside MoSi2, they changed the resistance by 4% in Cu and by under 2% in the rest. In six, 18 Å of each crystal in place of 11, and a finer sum over k-points, each changed the resistance by under 1%. MoSi2's changed by 7% with a longer slab and by 2% with a finer sum. Searches twice as long, from other seeds, changed the energy by at most 1.9% for eight boundaries in elemental metals and eight in compounds, but two of their resistances by 5 and 9%. For one boundary each in CoAl, RhAl, IrAl, NiSi and NiSi2, 22 Å of each crystal in place of 15 changed the resistance by at most 0.4%, though a crystal's potential had strayed by up to 0.5 eV. On 15 ordered grain boundaries in 11 conductors, 25 Å of each crystal in the slab changed the resistance by at most 0.5%. As a second code, SIESTA with TBtrans repeated 21 of our smaller general boundaries and faults in PBEsol, on the same structures and by the same formula. Of those, 9 had guests, and all were drawn at random. Our DFT code's whole resistance differed from SIESTA's by a median 0.9%, and by at most 19%.", "lab_check": "We found no usable measurement of the resistance of a boundary or fault in such a compound. On elemental metals' clean boundaries this method missed its lab check, as in earlier studies, since real polycrystals resisted up to several times as much. These energies haven't been compared with measurements.", "geometry": {"chosen": "At random, from the boundaries with unlike planes on the two sides that fit a small periodic cell, are turned by over 15° and lie over 10° from a symmetric one, leaving out those near Σ3 to Σ11. It stands for a general boundary, but isn't a draw from a real film's.", "lower grain": {"plane": "(5 -8 4)", "along_x": "[0 -1 -2]"}, "upper grain": {"plane": "(-10 -2 1)", "along_x": "[0 -1 -2]"}, "disorientation_deg": 43.2, "that_smallest_equivalent_rotation's_axis_from_the_boundary's_normal_deg": 38, "sigma": 35, "largest_strain_of_either_grain_in_the_plane_percent": 0.0, "r²SCAN_lattice_constants_A": [6.012, 6.012, 6.012]}, "doubts": ["Some of these results are doubtful; see the notes after them."], "energy_J_m2": {"r²SCAN": 1.02, "PBEsol": 0.93, "RPBE": 0.82}, "resistance": {"r²SCAN": {"specific_resistance_fOhm_m2": 1.15, "conductance_per_fOhm_m2": 0.3999, "perfect_crystal's_ballistic_conductance_per_fOhm_m2": {"lower grain": 0.74, "upper grain": 0.735}, "percent_of_channels_reflected": {"lower grain": 46.0, "upper grain": 45.6}, "percent_that_must_reflect_for_want_of_a_channel_at_the_same_wavevector_of_this_cell": {"lower grain": 5.0, "upper grain": 4.0}, "change_in_the_resistance_on_every_other_k_point_percent": -0.6}, "PBEsol": {"specific_resistance_fOhm_m2": 1.08, "conductance_per_fOhm_m2": 0.4128, "perfect_crystal's_ballistic_conductance_per_fOhm_m2": 0.745, "percent_of_channels_reflected": 44.6, "percent_that_must_reflect_for_want_of_a_channel_at_the_same_wavevector_of_this_cell": 5.0, "change_in_the_resistance_on_every_other_k_point_percent": 0.4}, "LAK": {"specific_resistance_fOhm_m2": 1.15, "conductance_per_fOhm_m2": 0.3984, "perfect_crystal's_ballistic_conductance_per_fOhm_m2": {"lower grain": 0.74, "upper grain": 0.736}, "percent_of_channels_reflected": {"lower grain": 46.1, "upper grain": 45.9}, "percent_that_must_reflect_for_want_of_a_channel_at_the_same_wavevector_of_this_cell": {"lower grain": 5.0, "upper grain": 4.0}, "change_in_the_resistance_on_every_other_k_point_percent": -0.4}, "PBEsol+SOC": {"specific_resistance_fOhm_m2": 1.3, "conductance_per_fOhm_m2": 0.3597, "perfect_crystal's_ballistic_conductance_per_fOhm_m2": {"lower grain": 0.686, "upper grain": 0.665}, "percent_of_channels_reflected": {"lower grain": 47.6, "upper grain": 45.9}, "percent_that_must_reflect_for_want_of_a_channel_at_the_same_wavevector_of_this_cell": {"lower grain": 6.0, "upper grain": 3.0}, "change_in_the_resistance_on_every_other_k_point_percent": 0.1}}, "its_range_across_methods_as_percent_of_their_mean": 18.7, "resistivity_that_one_such_boundary_across_a_line_every_10_nm_would_add_uOhm_cm": {"r²SCAN": 11.5, "PBEsol": 10.8, "LAK": 11.5, "PBEsol+SOC": 13.0}, "resistance_over_that_of_a_wall_that_scatters_every_electron_at_random": {"r²SCAN": 0.84, "PBEsol": 0.8, "LAK": 0.85, "PBEsol+SOC": 0.88}, "copper_by_the_same_methods": {"of": "the same boundary", "specific_resistance_fOhm_m2": {"r²SCAN": 0.178, "PBEsol": 0.177, "LAK": 0.183}, "this_one's_over_that": {"r²SCAN": 6.5, "PBEsol": 6.1, "LAK": 6.3}}, "another_form_of_this_boundary": {"about": "In r²SCAN, the highest form on which one of the searches ended, as the relaxation's mesh ranked them.", "energy_J_m2": 1.04, "specific_resistance_fOhm_m2": 1.18}, "the_boundary": {"about": "In r²SCAN, against the perfect crystal with as many atoms. An atom is disturbed if its dozen or so nearest neighbours lie, as a root mean square, over 0.26 Å from their places on either side, where one of the wrong element counts as missing.", "repeat's_area_A2": 185.2, "excess_volume_A3_per_A2": 0.11, "disturbed_atoms_per_nm2": 42.7, "thickness_of_their_layer_A": 7.9, "change_in_pairs_within_2.8_A_per_nm2": {"Al–Al": 8.6, "Al–Au": -11.9, "Au–Au": 0.0}, "shortest_distances_A": {"Al–Al": {"here": 2.59, "in_the_bulk": 3.01}, "Al–Au": {"here": 2.51, "in_the_bulk": 2.6}, "Au–Au": {"here": 2.82, "in_the_bulk": 4.25}}, "roomiest_hole's_distance_to_its_atoms_A": {"here": 2.63, "in_the_bulk": 2.6}}, "structure": {"repeat_in_the_plane_A": [[13.4435, 0.0, 0.0], [6.7217, 13.7755, 0.0]], "lower_crystal": {"fills_the_heights_below_A": -0.073, "vectors_A": [[-13.4435, 0.0, 0.0], [-6.7217, -13.7755, 0.0], [2.6887, 3.2799, 0.2934]], "atoms_A": [["Al", 8.066, 8.528, 0.147], ["Al", 4.033, 11.808, 0.44], ["Au", 10.083, 6.888, 0.0]]}, "atoms_between_A": [["Au", 10.083, 6.888, 0.0], ["Al", 14.795, 8.55, 0.183], ["Al", 8.083, 8.537, 0.218], ["Au", 12.803, 10.199, 0.397], ["Al", 17.496, 11.835, 0.462], ["Al", 10.783, 11.827, 0.537], ["Au", 15.456, 13.449, 0.572], ["Al", 13.433, 1.304, 0.704], ["Al", 6.718, 1.307, 0.738], ["Au", 11.4, 2.934, 0.771], ["Al", 9.372, 4.575, 0.949], ["Al", 2.659, 4.559, 0.976], ["Au", 14.091, 6.218, 1.096], ["Al", 12.091, 7.873, 1.345], ["Al", 5.375, 7.895, 1.366], ["Au", 16.822, 9.557, 1.513], ["Al", 8.112, 11.175, 1.71], ["Al", 14.8, 11.199, 1.712], ["Au", 19.526, 12.799, 1.794], ["Al", 10.773, 0.644, 1.846], ["Al", 4.037, 0.643, 1.928], ["Au", 2.005, 2.267, 2.039], ["Al", 13.426, 3.916, 2.099], ["Al", 6.693, 3.901, 2.106], ["Au", 4.678, 5.539, 2.287], ["Al", 16.127, 7.193, 2.371], ["Al", 9.407, 7.221, 2.501], ["Au", 7.393, 8.891, 2.719], ["Al", 5.385, 10.546, 2.863], ["Al", 12.142, 10.509, 2.886], ["Au", 10.136, 12.149, 3.059], ["Al", 8.073, 0.007, 3.071], ["Al", 8.099, 13.753, 3.128], ["Al", 10.739, 3.295, 3.238], ["Au", 6.036, 1.638, 3.252], ["Al", 3.99, 3.285, 3.372], ["Au", 8.7, 4.881, 3.438], ["Al", 6.72, 6.52, 3.509], ["Al", 13.393, 6.507, 3.584], ["Au", 11.418, 8.182, 3.873], ["Al", 16.158, 9.898, 3.988], ["Al", 9.432, 9.846, 4.053], ["Au", 14.167, 11.542, 4.275], ["Au", 10.135, 1.017, 4.297], ["Al", 18.912, 13.112, 4.302], ["Al", 12.146, 13.134, 4.369], ["Al", 8.081, 2.608, 4.488], ["Al", 1.307, 2.607, 4.499], ["Au", 12.73, 4.218, 4.577], ["Al", 3.93, 5.845, 4.745], ["Al", 10.689, 5.862, 4.78], ["Au", 15.41, 7.533, 4.795], ["Al", 13.421, 9.214, 5.154], ["Al", 6.738, 9.282, 5.211], ["Au", 18.173, 10.905, 5.423], ["Al", 16.181, 12.589, 5.517], ["Al", 12.218, 1.879, 5.581], ["Al", 9.568, 12.418, 5.596], ["Au", 0.796, 0.264, 5.667], ["Al", 5.366, 2.038, 5.668], ["Au", 3.191, 3.641, 5.884], ["Al", 7.954, 5.151, 5.888], ["Au", 6.017, 6.841, 5.941], ["Al", 14.605, 5.308, 6.043], ["Al", 17.505, 8.426, 6.045], ["Al", 10.766, 8.397, 6.382], ["Au", 8.842, 10.199, 6.571], ["Al", 9.557, 1.503, 6.709], ["Al", 2.927, 1.213, 6.775], ["Al", 13.621, 11.664, 6.874], ["Al", 11.897, 4.391, 6.962], ["Au", 11.723, 13.458, 6.975], ["Al", 6.752, 11.832, 7.049], ["Al", 8.115, 7.729, 7.071], ["Au", 7.427, 2.917, 7.084], ["Al", 5.2, 4.649, 7.096], ["Al", 14.83, 7.938, 7.202], ["Au", 9.923, 5.976, 7.303], ["Au", 12.725, 9.427, 7.685], ["Al", 17.149, 10.571, 7.738], ["Al", 10.833, 11.157, 8.053], ["Au", 11.735, 2.057, 8.102], ["Al", 7.514, 0.243, 8.12], ["Al", 17.2, 13.323, 8.13], ["Au", 13.099, 6.346, 8.221], ["Al", 0.721, 1.022, 8.225], ["Al", 2.776, 3.413, 8.488], ["Al", 5.276, 1.928, 8.492], ["Au", 16.976, 8.145, 8.536], ["Al", 9.508, 3.581, 8.696], ["Au", 7.427, 9.397, 8.869], ["Au", 15.326, 11.836, 9.103], ["Al", 13.524, 3.953, 9.166], ["Al", 6.776, 4.465, 9.229], ["Al", 4.201, 5.788, 9.391], ["Au", 19.379, 13.143, 9.398], ["Au", 3.169, 0.916, 9.534], ["Al", 10.994, 5.781, 9.616], ["Al", 8.236, 6.991, 9.663], ["Al", 15.003, 7.036, 9.812], ["Al", 12.235, 8.235, 9.934], ["Au", 7.324, 2.082, 10.083], ["Al", 5.485, 8.394, 10.104], ["Al", 9.535, 9.781, 10.236], ["Al", 13.3, 10.813, 10.307], ["Al", 16.122, 9.701, 10.395], ["Al", 10.654, 12.334, 10.577], ["Au", 11.373, 3.45, 10.592], ["Al", 6.647, 11.027, 10.604], ["Au", 15.571, 4.681, 10.653], ["Al", 17.39, 12.233, 10.824], ["Al", 8.006, 13.599, 10.964], ["Al", 14.756, 13.546, 11.0], ["Au", 6.178, 6.081, 11.057], ["Al", 5.246, 1.09, 11.299], ["Au", 10.162, 7.511, 11.302], ["Al", 12.044, 1.087, 11.343], ["Au", 14.133, 8.677, 11.632], ["Al", 2.673, 2.382, 11.674], ["Al", 9.331, 2.422, 11.687], ["Au", 18.129, 10.026, 11.966], ["Al", 13.494, 3.771, 12.026], ["Al", 6.721, 3.723, 12.038], ["Au", 8.731, 11.367, 12.105], ["Au", 12.69, 12.546, 12.212], ["Al", 4.097, 5.069, 12.299], ["Al", 10.746, 5.138, 12.388], ["Al", 14.823, 6.343, 12.605], ["Al", 8.164, 6.451, 12.638], ["Au", 10.011, 0.117, 12.674], ["Al", 5.403, 7.726, 12.934], ["Au", 14.087, 1.415, 12.946], ["Al", 12.133, 7.741, 12.97], ["Al", 9.421, 9.08, 13.228], ["Al", 16.123, 9.01, 13.256], ["Au", 4.678, 2.709, 13.258], ["Al", 13.421, 10.348, 13.46], ["Al", 6.753, 10.333, 13.487], ["Au", 8.73, 4.09, 13.609], ["Al", 10.759, 11.611, 13.702], ["Al", 17.429, 11.656, 13.814], ["Au", 12.803, 5.408, 13.926], ["Al", 14.695, 12.891, 13.951], ["Al", 8.045, 12.945, 14.035], ["Au", 3.384, 6.7, 14.2], ["Al", 5.357, 0.408, 14.236], ["Al", 12.062, 0.448, 14.286], ["Au", 7.417, 8.047, 14.54], ["Al", 9.361, 1.758, 14.59], ["Al", 2.656, 1.77, 14.608], ["Au", 11.447, 9.379, 14.863], ["Al", 13.423, 3.059, 14.891], ["Al", 6.686, 3.078, 14.895], ["Au", 15.418, 10.671, 15.124], ["Al", 3.99, 4.37, 15.176], ["Al", 10.756, 4.403, 15.223], ["Au", 6.036, 11.95, 15.366]], "upper_crystal": {"fills_the_heights_above_A": 15.439, "vectors_A": [[13.4435, 0.0, 0.0], [-6.7218, 13.7755, 0.0], [4.033, 1.312, 0.2934]], "atoms_A": [["Al", -2.702, -2.154, 13.752], ["Al", -6.736, -2.81, 10.525], ["Au", -0.686, -1.826, 15.366]]}}, "notes_on_the_results": {"doubts": ["In r²SCAN, PBEsol and PBEsol+SOC: a crystal's potential in the slab strays from its bulk's by over 0.15 eV somewhere, so the slab may be too short."]}, "run_times": ["r²SCAN relaxation of the bulk, in our DFT code (3 atoms): 7 s on 16 vCPUs (Intel Xeon).", "search for the boundary's low forms, on the learned potentials NEP89, PET-MAD-XS and PET-MAD, 5 runs: 7,605 to 7,677 s each on 32 vCPUs (AMD EPYC, Intel Xeon).", "anneals by molecular dynamics, and relaxations with a learned potential, and not DFT, 3 runs (300 to 327 atoms): 506 to 686 s each on one shared H100.", "r²SCAN relaxation of a form of the boundary, in our DFT code, 17 runs (300 to 312 atoms): 147 to 462 s each on 16 vCPUs (AMD EPYC, AMD EPYC 9755, AMD EPYC 9R45, Intel Xeon, Intel Xeon 6975P-C, Intel Xeon Platinum 8488C).", "r²SCAN single points of the grains' perfect crystals, in our DFT code (3 atoms): 12 s on 16 vCPUs (Intel Xeon 6975P-C).", "r²SCAN relaxation of a form of the boundary, in our DFT code, 5 runs (327 atoms): 94 to 339 s each on 32 vCPUs (AMD EPYC, AMD EPYC 9755, Intel Xeon).", "r²SCAN single point of the bicrystal, in our DFT code, 2 runs (312 to 327 atoms): 60 to 90 s each on one H100.", "r²SCAN single points of the grains' perfect crystals, in our DFT code (3 atoms): 11 s on one H100.", "PBEsol relaxation of the bulk, in our DFT code (3 atoms): 28 s on 16 vCPUs (Intel Xeon).", "PBEsol single point of the bicrystal, in our DFT code (312 atoms): 47 s on one H100.", "PBEsol single points of the grains' perfect crystals, in our DFT code (3 atoms): 11 s on one H100.", "RPBE relaxation of the bulk, in our DFT code (3 atoms): 19 s on 16 vCPUs (Intel Xeon).", "RPBE single point of the bicrystal, in our DFT code (312 atoms): 29 s on one H100.", "RPBE single points of the grains' perfect crystals, in our DFT code (3 atoms): 25 s on one H100.", "r²SCAN transmission in our DFT code, 2 runs (463 to 471 atoms): 487 s each on one H100.", "PBEsol transmission in our DFT code (463 atoms): 198 s on one H100.", "LAK transmission in our DFT code (463 atoms): 965 s on one H100.", "PBEsol+SOC transmission in our DFT code (463 atoms): 1,872 s on one H100."]}